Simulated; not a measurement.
{"material": "amorphous SiO₂/largely crystalline HfO₂ with an oxide layer of 75% Eu and 25% Rb", "family": "dipole layers between amorphous silica and largely crystalline hafnia", "design": {"dopant": "Rb", "codopant": "Eu", "share": 75}, "added_cations_1e14_per_cm2": {"Eu": 5.44, "Rb": 1.81}, "method": "Learned potentials made this structure. NEP89 quenched the two films, and PET-MAD relaxed them, and then, with every mass set to 25 u, melted the middle of the stack at 5000 K, held it at 3200 K for 4.5 ps, cooled it to 1400 K in 9 ps and then to 100 K, and relaxed it. r²SCAN in VASP at 420 eV (PAW, Γ point, dipole correction) then relaxed it for up to 12 steps, towards 0.12 eV/Å. Atoms tagged 0 stayed where the potentials put them, and those tagged 2 moved as one body. A threshold shift is the vacuum step of a blank, which is the same stack with a layer of HfO₂, less this stack's. The learned potential is poor for open 4f shells, so it melted Y in place of Eu, and only the DFT relaxation tells the two apart. There Eu is trivalent, with its 4f electrons held in the core, so their levels are left out of the gap. Our DFT code has no PAW file of Eu, Gd or Yb with 4f in the core, so VASP calculated these cells. The undoped ones are our DFT code's.", "check_against_measurements": "This method missed its check: for six elements, differences between mean shifts were 0.32 V off, where 0.25 was allowed and predicting no change gives 0.44. That supports a large change's direction, and not its size. The other quantities are unchecked. No measured shift was compared for Eu. No measured shift was compared for Rb.", "limits": "There is no silicon channel, gate metal or fixed charge, and the layer was put at the interface by hand. The potentials have no explicit long-range electrostatics. PET-MAD's energies favour large dipoles more than r²SCAN's do, so it probably exaggerates differences between layers. The slab's free faces can set its gap. The melt's height is fixed by an assumed volume for each oxide, which the added thickness mostly repeats.", "note": "This is one small glass. Its step scatters from glass to glass by 0.6 to 1.2 V, depending on the layer, so only the mean of many is a prediction. A state's shares are of its weight inside VASP's PAW spheres, and another division would give other shares.", "zero_of_the_shifts": "The blank only adds HfO₂ to HfO₂, which should shift nothing, yet its vacuum step lies 0.26 ± 0.05 V from that of the stack with no layer, for an unknown cause. So the zero of these shifts is unsure by about that much, and those from the blank were mostly more negative than the measured ones.", "threshold_shift_of_all_cells_V": {"mean": -0.809, "standard_error": 0.083, "cells": 127, "mean_from_the_stack_with_no_layer": -0.547}, "r2SCAN": {"vacuum_step_hafnia_less_silica_eV": -1.611, "slab_gap_eV": 4.2, "highest_filled_state_shares": {"O": 0.92, "Si": 0.01, "Hf": 0.01, "Eu": 0.05, "Rb": 0.01}, "lowest_empty_state_shares": {"O": 0.14, "Si": 0.0, "Hf": 0.86, "Eu": 0.0, "Rb": 0.0}, "threshold_shift_V": -0.774, "largest_force_left_eV_per_angstrom": 0.45, "dopants": {"Eu": {"effective_coordination_number": 4.97, "oxygen_bond_angstrom": 2.281, "share_of_its_oxygens_on_Si": 0.67, "share_of_its_oxygens_on_Hf": 0.46}, "Rb": {"effective_coordination_number": 6.42, "oxygen_bond_angstrom": 2.955, "share_of_its_oxygens_on_Si": 0.77, "share_of_its_oxygens_on_Hf": 0.54}}, "Si_O_Si_bridges": 40, "oxygens_on_one_Si": 17, "O_O_bonds": 0}, "structure_from_the_learned_potentials": {"cell_angstrom": [10.5, 10.5, 29.0], "elements": "O Si Si Si O O O Si O O O Si Si O Si O Si Si Si O Si O O Si O O O Si Si O O O O O Si O O Si O O Si O O O O Si O O Si O O O O Si O Si O O O Si Si O O Si O O O O O O O O Hf O O Hf O O O O Hf O O Hf Hf O Hf O O O Hf O Hf O O O O O Hf O Hf O O O Hf O O Hf O O Hf Hf O O Hf O O O O Hf Hf O O O O Hf O Hf O O Hf O O O Hf O O O Hf O Hf O O Hf O Eu O Rb O O O Eu O Eu O Eu O O Eu Eu O Rb", "tags": "111000111110010001101110010110011100010110000011001010110000011100100001212122111212211222111112212121112212111121222211221111222212112222221121111111111111111111", "positions_angstrom": [[4.178, 8.512, 15.347], [4.329, 7.262, 14.261], [6.591, 7.022, 9.022], [1.159, 3.825, 5.809], [6.919, 7.622, 5.825], [6.469, 1.469, 6.046], [10.375, 4.227, 9.756], [6.219, 4.168, 10.194], [4.107, 5.927, 17.301], [7.201, 2.95, 9.646], [3.315, 1.262, 10.528], [8.874, 3.632, 6.134], [10.361, 4.846, 8.31], [5.662, 6.454, 14.654], [3.841, 4.795, 5.613], [1.033, 4.197, 7.396], [7.846, 0.888, 6.724], [7.126, 1.356, 9.606], [4.219, 0.085, 9.858], [4.77, 3.497, 5.214], [7.668, 9.03, 13.908], [10.144, 1.029, 10.016], [1.278, 8.27, 12.735], [8.081, 8.376, 6.708], [1.217, 0.791, 8.046], [8.806, 7.858, 14.132], [1.856, 8.238, 7.226], [7.265, 3.217, 16.227], [0.592, 10.421, 9.266], [8.982, 2.022, 6.428], [10.392, 9.069, 8.678], [6.975, 8.912, 15.432], [5.956, 7.725, 10.327], [7.923, 0.168, 13.914], [2.26, 1.358, 6.943], [3.602, 4.779, 7.212], [3.718, 9.927, 8.436], [9.453, 0.986, 11.5], [2.317, 4.683, 5.02], [6.229, 3.908, 11.777], [3.212, 1.518, 12.158], [7.567, 8.204, 8.268], [1.594, 2.268, 5.794], [10.159, 4.002, 5.183], [4.715, 6.122, 5.291], [6.066, 3.047, 6.097], [2.244, 0.286, 12.737], [5.632, 0.818, 9.613], [0.318, 7.854, 7.702], [0.245, 6.421, 8.476], [1.525, 9.782, 10.441], [8.157, 9.908, 6.167], [2.416, 2.89, 12.395], [4.162, 3.597, 8.154], [9.618, 2.344, 12.382], [5.403, 8.39, 11.695], [7.372, 3.883, 5.573], [3.384, 2.216, 7.755], [7.768, 0.681, 8.309], [3.17, 9.232, 7.06], [5.41, 7.195, 6.301], [4.596, 4.036, 9.676], [6.959, 5.541, 9.637], [1.217, 9.695, 12.061], [5.585, 6.609, 7.816], [2.811, 0.039, 6.167], [4.385, 7.571, 12.655], [9.612, 7.793, 6.581], [8.996, 4.578, 7.457], [4.389, 8.449, 6.369], [5.712, 3.369, 7.669], [7.828, 0.89, 11.072], [4.148, 0.011, 23.551], [1.105, 3.545, 18.288], [5.62, 0.012, 22.166], [2.644, 10.406, 19.759], [2.856, 8.768, 23.923], [8.14, 7.01, 21.972], [7.602, 3.102, 14.607], [7.056, 8.74, 20.344], [0.134, 1.705, 17.633], [8.144, 3.511, 21.973], [9.326, 7.187, 17.75], [4.148, 3.512, 23.554], [6.732, 5.264, 22.457], [1.582, 5.293, 20.319], [0.127, 5.374, 17.908], [5.615, 7.012, 22.164], [0.049, 1.761, 23.974], [0.049, 8.763, 23.976], [5.746, 1.715, 18.628], [8.745, 2.638, 16.765], [8.285, 3.466, 19.924], [6.898, 1.709, 20.376], [6.942, 5.342, 20.325], [2.895, 0.012, 21.965], [5.296, 8.76, 23.979], [1.718, 8.69, 20.383], [9.4, 3.511, 23.554], [4.63, 1.527, 12.964], [1.482, 5.266, 22.452], [1.951, 1.791, 20.301], [9.501, 8.922, 19.572], [6.162, 2.003, 16.519], [1.485, 1.763, 22.45], [0.364, 7.015, 22.161], [4.267, 3.225, 18.603], [6.735, 1.762, 22.459], [4.364, 0.486, 19.183], [9.36, 1.782, 19.411], [5.551, 5.156, 18.514], [8.077, 7.089, 19.629], [5.62, 3.512, 22.167], [6.726, 6.818, 18.179], [1.484, 8.764, 22.449], [0.369, 0.013, 22.16], [0.047, 5.263, 23.976], [5.294, 5.263, 23.98], [1.366, 0.116, 18.196], [2.672, 3.636, 19.77], [9.398, 7.012, 23.553], [8.146, 0.006, 21.973], [4.113, 5.436, 19.933], [1.186, 8.265, 16.136], [2.895, 6.511, 14.691], [8.209, 10.417, 19.869], [2.893, 3.514, 21.97], [9.403, 0.009, 23.553], [8.107, 5.264, 23.927], [8.109, 1.764, 23.928], [0.147, 8.791, 17.811], [2.853, 5.268, 23.923], [3.424, 8.451, 18.514], [6.859, 3.483, 18.588], [6.734, 8.762, 22.457], [2.888, 7.021, 21.967], [0.368, 3.514, 22.161], [2.856, 1.765, 23.922], [4.145, 7.014, 23.552], [5.297, 1.762, 23.979], [2.783, 6.966, 19.833], [1.483, 6.806, 18.197], [8.107, 8.761, 23.93], [3.092, 7.521, 16.714], [9.626, 10.358, 17.082], [9.929, 3.409, 14.708], [0.213, 4.961, 13.338], [4.025, 4.025, 14.847], [0.738, 2.127, 15.836], [10.132, 5.224, 16.016], [9.299, 5.119, 19.375], [0.665, 3.808, 11.62], [4.476, 9.572, 11.093], [7.364, 6.777, 15.934], [10.147, 10.228, 12.23], [6.714, 2.086, 12.833], [7.051, 0.151, 18.265], [6.716, 4.697, 16.501], [7.706, 0.3, 16.179], [0.541, 6.981, 14.239], [6.675, 8.798, 12.624], [3.001, 0.449, 15.417]]}, "structure_after_r2SCAN": {"cell_angstrom": [10.5, 10.5, 29.0], "elements": "O Si Si Si O O O Si O O O Si Si O Si O Si Si Si O Si O O Si O O O Si Si O O O O O Si O O Si O O Si O O O O Si O O Si O O O O Si O Si O O O Si Si O O Si O O O O O O O O Hf O O Hf O O O O Hf O O Hf Hf O Hf O O O Hf O Hf O O O O O Hf O Hf O O O Hf O O Hf O O Hf Hf O O Hf O O O O Hf Hf O O O O Hf O Hf O O Hf O O O Hf O O O Hf O Hf O O Hf O Eu O Rb O O O Eu O Eu O Eu O O Eu Eu O Rb", "tags": "111000111110010001101110010110011100010110000011001010110000011100100001212122111212211222111112212121112212111121222211221111222212112222221121111111111111111111", "positions_angstrom": [[3.748, 8.783, 15.26], [3.998, 7.511, 14.223], [6.566, 7.032, 9.025], [1.159, 3.825, 5.809], [6.919, 7.622, 5.825], [6.469, 1.469, 6.046], [10.318, 4.225, 9.745], [6.161, 4.238, 10.248], [3.451, 6.205, 17.428], [7.101, 2.899, 9.882], [3.223, 1.299, 10.468], [8.874, 3.632, 6.134], [10.361, 4.846, 8.31], [5.32, 6.714, 14.619], [3.841, 4.795, 5.613], [1.033, 4.197, 7.396], [7.846, 0.888, 6.724], [7.071, 1.313, 9.597], [4.154, 0.137, 9.817], [4.77, 3.497, 5.214], [7.46, 9.052, 13.788], [10.12, 1.036, 10.031], [1.185, 8.227, 12.641], [8.081, 8.376, 6.708], [1.217, 0.791, 8.046], [8.563, 7.86, 13.974], [1.856, 8.238, 7.226], [6.752, 3.289, 16.361], [0.568, 10.434, 9.257], [8.982, 2.022, 6.428], [10.392, 9.069, 8.678], [6.76, 8.982, 15.292], [5.793, 7.679, 10.285], [7.801, 0.158, 13.731], [2.26, 1.358, 6.943], [3.602, 4.779, 7.212], [3.718, 9.927, 8.436], [9.343, 0.9, 11.475], [2.317, 4.683, 5.02], [6.109, 4.126, 11.846], [3.128, 1.489, 12.105], [7.567, 8.204, 8.268], [1.594, 2.268, 5.794], [10.159, 4.002, 5.183], [4.715, 6.122, 5.291], [6.066, 3.047, 6.097], [2.21, 0.249, 12.718], [5.559, 0.862, 9.543], [0.318, 7.854, 7.702], [0.245, 6.421, 8.476], [1.508, 9.792, 10.421], [8.157, 9.908, 6.167], [2.331, 2.853, 12.388], [4.162, 3.597, 8.154], [9.335, 2.28, 12.351], [5.212, 8.382, 11.626], [7.372, 3.883, 5.573], [3.384, 2.216, 7.755], [7.768, 0.681, 8.309], [3.17, 9.232, 7.06], [5.41, 7.195, 6.301], [4.574, 4.059, 9.673], [6.966, 5.547, 9.633], [1.182, 9.674, 12.028], [5.585, 6.609, 7.816], [2.811, 0.039, 6.167], [4.104, 7.664, 12.581], [9.612, 7.793, 6.581], [8.996, 4.578, 7.457], [4.389, 8.449, 6.369], [5.712, 3.369, 7.669], [7.766, 0.7, 10.983], [3.498, 0.013, 23.235], [0.582, 3.583, 18.08], [4.97, 0.014, 21.85], [2.137, 10.359, 19.509], [2.205, 8.77, 23.608], [7.49, 7.012, 21.656], [7.248, 2.923, 14.708], [6.398, 8.76, 20.064], [-0.382, 1.702, 17.696], [7.493, 3.513, 21.657], [8.836, 7.207, 17.735], [3.498, 3.513, 23.238], [6.082, 5.266, 22.142], [0.996, 5.311, 20.004], [-0.415, 5.424, 17.869], [4.965, 7.014, 21.848], [-0.601, 1.763, 23.658], [-0.602, 8.764, 23.661], [5.139, 1.722, 18.342], [8.3, 2.771, 16.912], [7.666, 3.455, 19.645], [6.231, 1.784, 20.073], [6.285, 5.249, 20.05], [2.244, 0.014, 21.65], [4.646, 8.762, 23.664], [1.005, 8.656, 20.012], [8.75, 3.513, 23.239], [4.571, 1.532, 12.838], [0.831, 5.268, 22.136], [1.357, 1.795, 19.994], [8.87, 8.81, 19.602], [5.626, 2.023, 16.356], [0.835, 1.765, 22.135], [-0.286, 7.017, 21.846], [3.742, 3.327, 18.377], [6.085, 1.763, 22.144], [3.6, 0.621, 18.544], [8.79, 1.778, 19.42], [4.955, 5.201, 18.335], [7.505, 7.126, 19.463], [4.97, 3.514, 21.851], [6.21, 6.806, 18.001], [0.834, 8.766, 22.134], [-0.281, 0.015, 21.845], [-0.604, 5.265, 23.661], [4.643, 5.265, 23.664], [0.833, 0.091, 18.051], [2.127, 3.642, 19.521], [8.748, 7.014, 23.238], [7.496, 0.007, 21.658], [3.56, 5.381, 19.846], [0.669, 8.428, 16.131], [2.598, 6.694, 14.689], [7.646, 10.404, 19.529], [2.242, 3.516, 21.654], [8.752, 0.011, 23.237], [7.456, 5.266, 23.612], [7.459, 1.766, 23.613], [-0.275, 8.768, 17.988], [2.202, 5.27, 23.607], [2.882, 8.611, 18.434], [6.326, 3.507, 18.162], [6.083, 8.764, 22.141], [2.238, 7.023, 21.652], [-0.283, 3.516, 21.846], [2.206, 1.767, 23.607], [3.495, 7.016, 23.236], [4.646, 1.763, 23.664], [2.316, 6.927, 19.534], [0.943, 6.871, 18.001], [7.456, 8.763, 23.614], [2.581, 7.776, 16.546], [8.944, 10.36, 17.5], [9.486, 3.425, 14.751], [-0.023, 4.93, 13.38], [4.219, 4.326, 13.96], [0.09, 1.883, 15.826], [9.508, 5.315, 15.992], [8.712, 5.107, 19.265], [0.478, 3.729, 11.674], [4.388, 9.619, 11.03], [7.116, 6.799, 15.874], [10.124, 10.221, 12.226], [6.664, 2.119, 12.688], [6.384, 0.154, 18.035], [6.136, 4.773, 16.193], [7.358, 0.46, 15.986], [0.196, 7.042, 14.15], [6.475, 8.776, 12.534], [2.759, 0.87, 15.445]]}, "run_times": ["melt and quench of 2 cells with the learned potential PET-MAD, 64 runs (162 atoms): 2,958 to 5,435 s each on 4 vCPUs (AMD EPYC, Intel Xeon).", "r²SCAN relaxation in VASP, 127 runs (162 atoms): 1,085 to 6,194 s each on 16 vCPUs (AMD EPYC, Intel Xeon).", "HSE06 single point in VASP, 4 runs (162 atoms): 1,265 to 1,934 s each on 16 vCPUs (AMD EPYC, Intel Xeon)."]}